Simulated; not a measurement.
{"formula": "Na4Sc3US8", "space_group": "R-3m", "property": "magnetic ground state among collinear orders", "method": {"name": "r²SCAN", "program": "dft", "known_error": "On compounds of Ce, Yb and the actinides in our tests, it told rightly whether a magnet has a net moment or is an antiferromagnet in 29 of 41, and gave moments to 30 of 43 that have no magnetic order. Its competing phases and elements may have used any of our builds. Put on one zero, their energies agreed within 0.13 meV per atom in nine of ten, but about one magnetic run in fifty ended in another state."}, "notes": ["The moments are spins alone, and a site's is that within a sphere whose radius is about 0.4 of its atom's shortest bond.", "The values with spin–orbit coupling rest on a further run, with no atom moved and the spins started along c. All the others leave it out. A small change in an actinide's spin doesn't show that the coupling matters little.", "The polarisation is averaged over about 0.1 eV.", "A partly filled 5f shell has several states in r²SCAN, and a calculation can end in one that is up to 0.1 eV per atom above the lowest, with another gap and another ranking of the magnetic orders.", "The moments on uranium are the spins alone, without the orbital moment, which opposes the spin and is usually as large or larger. The real moments on uranium, and their order, may be quite different, or they may vanish.", "r²SCAN can give a metal moments that are too large, or that the real one lacks, and can choose the wrong order."], "caution": "Some of these results are doubtful; see the notes after them.", "structure": {"cell": {"a": 7.676, "c": 19.786}, "sites": [["Na", "3a", 0, 0, 0], ["Na", "9e", 0.5, 0, 0], ["Sc", "9d", 0.5, 0, 0.5], ["U", "3b", 0, 0, 0.5], ["S", "6c", 0, 0, 0.2387], ["S", "18h", 0.1597, 0.8403, 0.0922]], "relaxed_in": "r²SCAN", "starting_structure": "a calculated one from the Alexandria database"}, "values": {"magnetic_order": "ferromagnetic", "kind_of_order_is_decided_in_this_method": false, "net_moment_μB_per_formula_unit": 3.0, "magnetisation_T": 0.1, "site_moments_μB": {"Sc": 0.08, "U": 2.31}, "spin_polarisation_at_fermi_level_percent": 92, "whole_band_gap_of_the_insulating_spin_eV": 2.44, "with_spin_orbit": {"sizes_of_spin_moments_μB": {"U": 2.15}, "net_spin_moment_μB_per_formula_unit": 2.87}, "without_it_on_the_same_k_points": {"sizes_of_spin_moments_μB": {"U": 2.3}, "net_spin_moment_μB_per_formula_unit": 2.99}, "list_of_orders": [{"order": "parallel spins", "energy_meV_per_magnetic_atom": 0}, {"order": "spins opposed in none of the U–U pairs at 7.68 Å and all at 7.95 Å", "energy_meV_per_magnetic_atom": 1.9}, {"order": "spins opposed in 1/3 of the U–U pairs at 7.68 Å and 1/6 at 7.95 Å", "energy_meV_per_magnetic_atom": 13.1}, {"order": "spins opposed in 2/3 of the U–U pairs at 7.68 Å and 2/3 at 7.95 Å", "energy_meV_per_magnetic_atom": 19.9}]}, "ground_state": {"method": "r²SCAN", "program": "dft", "energy_above_hull_meV_per_atom": 19}, "notes_on_the_results": {"notes": ["By their coarse meshes of k-points, the list's energies can be several meV off.", "The magnetic order is undecided, since the lowest states are too close to rank with confidence. One of them has opposed spins and no net moment, and the values are for another.", "This is the lowest state found from six collinear starts. The list's distances and energies, per U, are from rougher runs with fewer k-points, on the structure relaxed from parallel spins. With the full k-points, and relaxed only where that promised a gain, the best other state lies 0.9 meV per U higher. The list leaves out further states, from +21 up.", "It is a half-metal, with its gap in the minority spin. The polarisation's average reaches an edge of that gap, so the polarisation isn't a half-metal's 100% in the other spin, and the crystal may only be near one. r²SCAN puts the filled 5f levels of uranium too high and the empty ones too low, which can close a gap, and then makes its magnetic order and spin polarisation unreliable.", "The ground state's bands, in r²SCAN, touch or overlap only slightly, and that functional can close a real gap."]}}